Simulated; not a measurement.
{"material": "monolayer WSe₂ on Nb₂CS₂", "family": "contacts to monolayer semiconductors", "design": {"channel": "WSe2", "contact": "Nb2CS2", "face": null}, "system": "monolayer WSe₂ on Nb₂CS₂", "channel": "WSe₂", "contact": "Nb₂CS₂", "contact_structure": "sulfur-ended MXene", "contact_face": "(0001)", "method": "One unstrained sheet on a slab of the contact, relaxed in r²SCAN+rVV10 by our DFT code, with 0.1 eV of Gaussian smearing, from a structure that the learned potential PET-MAD had chosen and relaxed. The free sheet's HSE06 band edges, with spin–orbit shifts from r²SCAN in VASP, are placed by the electrostatic potential at the sheet's innermost atoms. The values are the cells' weighted mean.", "check_against_measurements": {"summary": "Against published spectra of 18 monolayers on clean conductors (such as those of Bruix et al.), hole barriers were 0.20 eV off (root mean square, and 0.64 at worst), and the change from one channel to another 0.13 eV off, while three monolayer transistors' electron barriers (Xing et al. and Liu et al.) were 0.16 to 0.63 eV under the calculated ones. The change from one contact to another is much less sure: in those spectra it was 0.23 eV off, no better than predicting no change (0.20), and in devices, mostly of thicker flakes that were calculated as one sheet, it was 0.34 eV off against 0.42, a gain that rests on one laboratory's series, with only 5 of 14 large calculated changes measured at half their size or more. One more measured contact gave no result, as its relaxation didn't settle. A later comparison, with one spectrum each of MoSSe, WSSe, PtTe₂, phosphorene, arsenene and PbI₂ (such as that of Sakano et al.), was worse: their hole barriers were 0.38 eV off (0.73 for phosphorene), and a change of channel 0.41 eV, against 0.73 for predicting none. Beyond those, only the dichalcogenides of Mo and W, PtSe₂, InSe and GaSe were compared. The other properties, the metallic compounds and most of the other contacts weren't.", "properties": {"electron barrier": {"bar": "missed, with an error of 0.23 eV in a change of contact in spectra, against 0.20 for predicting no change, though it met the bar in devices and, over all the spectra, for a change of channel", "least_change_taken_as_resolved": "0.45 eV"}, "hole barrier": {"bar": "missed, with an error of 0.23 eV in a change of contact in spectra, against 0.20 for predicting no change, though it met the bar in devices and, over all the spectra, for a change of channel", "least_change_taken_as_resolved": "0.45 eV"}}, "failed": {"a barrier's change between two contacts, against spectra": "an error in a change of 0.23 eV, against a bar of 0.40 and 0.20 for predicting no change, though it beat that against devices"}}, "limits": "This is an ideal, clean and static contact to an undoped sheet, unlike a metal that is evaporated straight onto one. The free sheet's edges are moved rigidly, which leaves out the contact's screening of the gap and the mixing of their states. Barriers read from transistors can be far lower. Only pure Fe, Co and Ni have spin, and no charge density wave is looked for. The sheet can shift one thin slab's work function by up to about 0.3 eV.", "definitions": "The electron barrier is the sheet's conduction edge less the Fermi level, and the hole barrier the Fermi level less its valence edge. The spacing is between the two facing planes of atoms. The work of separation parts the two without letting either relax.", "free_sheet": {"structure": "2H", "lattice_A": [3.299, 3.299], "ionisation_energy_eV": 5.229, "electron_affinity_eV": 3.48}, "values": {"electron_barrier_eV": 1.84, "hole_barrier_eV": -0.091, "work_function_of_slab_underside_eV": 5.79, "vacuum_level_change_on_adding_sheet_eV": -0.457, "rigid_work_of_separation_J_per_m2": 0.38, "spacing_between_outer_planes_A": 3.148}, "cells": [{"contact_thickness": "2 layers", "contact_strains": [0.006, 0.006], "area_A2": 9.42, "weight": 0.848, "values": {"electron_barrier_eV": 1.844, "hole_barrier_eV": -0.095, "work_function_of_slab_underside_eV": 5.818, "vacuum_level_change_on_adding_sheet_eV": -0.481, "rigid_work_of_separation_J_per_m2": 0.39, "spacing_between_outer_planes_A": 3.105}, "largest_force_eV_per_A": 0.002, "structure_from_learned_potential": {"cell_A": [[3.299, 0.0, 0.0], [-1.649, 2.857, 0.0], [0.0, 0.0, 35.064]], "symbols": ["W", "Se", "Se", "S", "Nb", "C", "Nb", "S", "S", "Nb", "C", "Nb", "S"], "positions_A": [[0.004, 1.9, 26.398], [0.005, 3.805, 28.064], [0.007, 3.804, 24.735], [-0.002, 0.001, 21.499], [1.649, 0.951, 19.882], [-0.002, 1.907, 18.707], [-0.001, 0.001, 17.526], [1.649, 0.952, 15.914], [0.0, 0.0, 12.591], [1.649, 0.952, 10.977], [0.0, 1.904, 9.795], [0.0, 0.0, 8.616], [1.649, 0.952, 7.0]]}, "structure_after_dft": {"cell_A": [[3.299, 0.0, 0.0], [-1.649, 2.857, 0.0], [0.0, 0.0, 35.064]], "symbols": ["W", "Se", "Se", "S", "Nb", "C", "Nb", "S", "S", "Nb", "C", "Nb", "S"], "positions_A": [[0.005, 1.905, 26.181], [0.005, 3.81, 27.847], [0.005, 3.81, 24.516], [0.0, -0.0, 21.411], [1.65, 0.952, 19.797], [0.0, 1.904, 18.613], [0.0, -0.0, 17.431], [1.649, 0.952, 15.816], [0.0, 0.0, 12.822], [1.649, 0.952, 11.21], [0.0, 1.904, 10.023], [0.0, 0.0, 8.84], [1.649, 0.952, 7.227]]}}, {"contact_thickness": "2 layers", "contact_strains": [-0.0334, -0.0334], "area_A2": 113.09, "weight": 0.152, "values": {"electron_barrier_eV": 1.817, "hole_barrier_eV": -0.068, "work_function_of_slab_underside_eV": 5.636, "vacuum_level_change_on_adding_sheet_eV": -0.328, "rigid_work_of_separation_J_per_m2": 0.325, "spacing_between_outer_planes_A": 3.384}, "largest_force_eV_per_A": 0.006, "structure_from_learned_potential": {"cell_A": [[0.0, 11.427, 0.0], [-9.896, -5.714, 0.0], [0.0, 0.0, 35.673]], "symbols": ["W", "Se", "Se", "W", "Se", "Se", "W", "Se", "Se", "W", "Se", "Se", "W", "Se", "Se", "W", "Se", "Se", "W", "Se", "Se", "W", "Se", "Se", "W", "Se", "Se", "W", "Se", "Se", "W", "Se", "Se", "W", "Se", "Se", "S", "S", "S", "S", "S", "S", "S", "S", "S", "S", "S", "S", "S", "Nb", "Nb", "Nb", "Nb", "Nb", "Nb", "Nb", "Nb", "Nb", "Nb", "Nb", "Nb", "Nb", "C", "C", "C", "C", "C", "C", "C", "C", "C", "C", "C", "C", "C", "Nb", "Nb", "Nb", "Nb", "Nb", "Nb", "Nb", "Nb", "Nb", "Nb", "Nb", "Nb", "Nb", "S", "S", "S", "S", "S", "S", "S", "S", "S", "S", "S", "S", "S", "S", "S", "S", "S", "S", "S", "S", "S", "S", "S", "S", "S", "S", "Nb", "Nb", "Nb", "Nb", "Nb", "Nb", "Nb", "Nb", "Nb", "Nb", "Nb", "Nb", "Nb", "C", "C", "C", "C", "C", "C", "C", "C", "C", "C", "C", "C", "C", "Nb", "Nb", "Nb", "Nb", "Nb", "Nb", "Nb", "Nb", "Nb", "Nb", "Nb", "Nb", "Nb", "S", "S", "S", "S", "S", "S", "S", "S", "S", "S", "S", "S", "S"], "positions_A": [[-10.014, 4.435, 27.01], [-10.017, 6.34, 28.672], [-10.019, 6.343, 25.345], [-6.719, 4.434, 27.008], [-6.719, 6.338, 28.672], [-6.715, 6.338, 25.34], [-8.368, 7.291, 27.006], [-8.369, 9.195, 28.669], [-8.369, 9.192, 25.337], [-10.02, 10.146, 27.002], [-10.014, 12.049, 28.669], [-10.012, 12.052, 25.338], [-5.068, 7.285, 27.008], [-5.07, 9.19, 28.672], [-5.062, 9.183, 25.342], [-6.719, 10.142, 27.003], [-6.721, 12.046, 28.67], [-6.716, 12.043, 25.338], [-8.367, 13.003, 27.003], [-8.366, 14.906, 28.672], [-8.362, 14.913, 25.341], [-1.768, 7.286, 27.007], [-1.766, 9.191, 28.673], [-1.76, 9.193, 25.348], [-3.42, 10.14, 27.01], [-3.423, 12.048, 28.673], [-3.423, 12.043, 25.349], [-5.074, 13.0, 27.008], [-5.071, 14.905, 28.673], [-5.073, 14.904, 25.342], [-1.775, 13.004, 27.01], [-1.771, 14.909, 28.671], [-1.778, 14.907, 25.341], [-3.424, 15.858, 27.007], [-3.417, 17.762, 28.672], [-3.415, 17.759, 25.34], [-0.003, -0.006, 21.884], [-0.756, 3.075, 21.892], [-3.041, 0.887, 21.88], [-5.333, -1.304, 21.891], [-7.615, -3.515, 21.896], [-1.53, 6.157, 21.896], [-3.803, 3.963, 21.895], [-6.089, 1.766, 21.895], [-8.377, -0.435, 21.896], [-2.296, 9.236, 21.883], [-4.576, 7.041, 21.896], [-6.854, 4.834, 21.896], [-9.145, 2.636, 21.893], [-8.12, 6.152, 20.222], [-8.881, -2.197, 20.222], [-1.267, 1.319, 20.215], [-3.558, -0.876, 20.215], [-5.84, -3.074, 20.223], [-9.647, 0.877, 20.222], [-2.031, 4.394, 20.223], [-4.316, 2.202, 20.22], [-6.602, 0.004, 20.222], [-0.512, 9.666, 20.216], [-2.798, 7.47, 20.221], [-5.078, 5.275, 20.225], [-7.363, 3.077, 20.224], [-9.388, -3.953, 18.996], [-0.256, 4.836, 18.998], [-2.539, 2.641, 18.996], [-4.825, 0.446, 18.996], [-7.107, -1.754, 18.998], [-1.02, 7.911, 18.996], [-3.302, 5.715, 18.999], [-5.586, 3.521, 18.998], [-7.871, 1.322, 18.998], [-1.779, -0.437, 18.994], [-4.064, 8.793, 18.996], [-6.345, 6.596, 18.999], [-8.63, 4.397, 18.997], [-0.0, 0.002, 17.774], [-0.761, 3.079, 17.774], [-3.047, 0.882, 17.774], [-5.332, -1.316, 17.774], [-7.613, -3.514, 17.775], [-1.524, 6.154, 17.775], [-3.808, 3.958, 17.775], [-6.093, 1.761, 17.775], [-8.376, -0.437, 17.775], [-2.286, 9.23, 17.774], [-4.57, 7.034, 17.776], [-6.853, 4.837, 17.776], [-9.137, 2.638, 17.774], [-8.12, 6.153, 16.104], [-8.881, -2.198, 16.104], [-1.269, 1.318, 16.104], [-3.552, -0.879, 16.104], [-5.836, -3.077, 16.104], [-9.643, 0.879, 16.104], [-2.03, 4.395, 16.104], [-4.314, 2.198, 16.104], [-6.598, 0.0, 16.104], [-0.507, 9.669, 16.104], [-2.791, 7.472, 16.104], [-5.075, 5.274, 16.104], [-7.359, 3.077, 16.104], [0.0, 0.0, 12.795], [-0.761, 3.077, 12.795], [-3.045, 0.879, 12.795], [-5.329, -1.318, 12.795], [-7.612, -3.516, 12.795], [-1.522, 6.153, 12.795], [-3.806, 3.956, 12.795], [-6.09, 1.758, 12.795], [-8.374, -0.44, 12.795], [-2.284, 9.23, 12.795], [-4.568, 7.032, 12.795], [-6.851, 4.835, 12.795], [-9.135, 2.637, 12.795], [-8.12, 6.153, 11.123], [-8.881, -2.198, 11.123], [-1.269, 1.318, 11.123], [-3.552, -0.879, 11.123], [-5.836, -3.077, 11.123], [-9.643, 0.879, 11.123], [-2.03, 4.395, 11.123], [-4.314, 2.198, 11.123], [-6.598, 0.0, 11.123], [-0.507, 9.669, 11.123], [-2.791, 7.472, 11.123], [-5.075, 5.274, 11.123], [-7.359, 3.077, 11.123], [-9.389, -3.956, 9.898], [-0.254, 4.835, 9.898], [-2.538, 2.637, 9.898], [-4.821, 0.44, 9.898], [-7.105, -1.758, 9.898], [-1.015, 7.911, 9.898], [-3.299, 5.714, 9.898], [-5.582, 3.516, 9.898], [-7.866, 1.318, 9.898], [-1.776, -0.44, 9.898], [-4.06, 8.79, 9.898], [-6.344, 6.593, 9.898], [-8.628, 4.395, 9.898], [0.0, 0.0, 8.674], [-0.761, 3.077, 8.674], [-3.045, 0.879, 8.674], [-5.329, -1.318, 8.674], [-7.612, -3.516, 8.674], [-1.522, 6.153, 8.674], [-3.806, 3.956, 8.674], [-6.09, 1.758, 8.674], [-8.374, -0.44, 8.674], [-2.284, 9.23, 8.674], [-4.568, 7.032, 8.674], [-6.851, 4.835, 8.674], [-9.135, 2.637, 8.674], [-8.12, 6.153, 7.0], [-8.881, -2.198, 7.0], [-1.269, 1.318, 7.0], [-3.552, -0.879, 7.0], [-5.836, -3.077, 7.0], [-9.643, 0.879, 7.0], [-2.03, 4.395, 7.0], [-4.314, 2.198, 7.0], [-6.598, 0.0, 7.0], [-0.507, 9.669, 7.0], [-2.791, 7.472, 7.0], [-5.075, 5.274, 7.0], [-7.359, 3.077, 7.0]]}, "structure_after_dft": {"cell_A": [[0.0, 11.427, 0.0], [-9.896, -5.714, 0.0], [0.0, 0.0, 35.673]], "symbols": ["W", "Se", "Se", "W", "Se", "Se", "W", "Se", "Se", "W", "Se", "Se", "W", "Se", "Se", "W", "Se", "Se", "W", "Se", "Se", "W", "Se", "Se", "W", "Se", "Se", "W", "Se", "Se", "W", "Se", "Se", "W", "Se", "Se", "S", "S", "S", "S", "S", "S", "S", "S", "S", "S", "S", "S", "S", "Nb", "Nb", "Nb", "Nb", "Nb", "Nb", "Nb", "Nb", "Nb", "Nb", "Nb", "Nb", "Nb", "C", "C", "C", "C", "C", "C", "C", "C", "C", "C", "C", "C", "C", "Nb", "Nb", "Nb", "Nb", "Nb", "Nb", "Nb", "Nb", "Nb", "Nb", "Nb", "Nb", "Nb", "S", "S", "S", "S", "S", "S", "S", "S", "S", "S", "S", "S", "S", "S", "S", "S", "S", "S", "S", "S", "S", "S", "S", "S", "S", "S", "Nb", "Nb", "Nb", "Nb", "Nb", "Nb", "Nb", "Nb", "Nb", "Nb", "Nb", "Nb", "Nb", "C", "C", "C", "C", "C", "C", "C", "C", "C", "C", "C", "C", "C", "Nb", "Nb", "Nb", "Nb", "Nb", "Nb", "Nb", "Nb", "Nb", "Nb", "Nb", "Nb", "Nb", "S", "S", "S", "S", "S", "S", "S", "S", "S", "S", "S", "S", "S"], "positions_A": [[-10.01, 4.437, 26.851], [-10.014, 6.343, 28.514], [-10.018, 6.346, 25.189], [-6.715, 4.436, 26.846], [-6.716, 6.34, 28.512], [-6.714, 6.34, 25.177], [-8.364, 7.294, 26.845], [-8.367, 9.198, 28.507], [-8.367, 9.195, 25.173], [-10.016, 10.148, 26.839], [-10.011, 12.05, 28.507], [-10.012, 12.054, 25.173], [-5.064, 7.286, 26.846], [-5.069, 9.191, 28.512], [-5.06, 9.185, 25.182], [-6.716, 10.144, 26.841], [-6.72, 12.048, 28.508], [-6.716, 12.046, 25.175], [-8.364, 13.005, 26.84], [-8.362, 14.907, 28.511], [-8.361, 14.917, 25.179], [-1.764, 7.287, 26.845], [-1.763, 9.192, 28.515], [-1.76, 9.196, 25.191], [-3.417, 10.142, 26.852], [-3.421, 12.051, 28.515], [-3.423, 12.046, 25.192], [-5.072, 13.003, 26.847], [-5.069, 14.908, 28.512], [-5.072, 14.906, 25.178], [-1.772, 13.006, 26.851], [-1.768, 14.913, 28.51], [-1.778, 14.908, 25.179], [-3.421, 15.86, 26.846], [-3.415, 17.763, 28.511], [-3.414, 17.762, 25.178], [0.001, -0.009, 21.787], [-0.753, 3.072, 21.795], [-3.038, 0.883, 21.783], [-5.33, -1.308, 21.793], [-7.611, -3.518, 21.801], [-1.526, 6.152, 21.8], [-3.8, 3.958, 21.802], [-6.087, 1.763, 21.799], [-8.374, -0.438, 21.802], [-2.292, 9.231, 21.784], [-4.572, 7.037, 21.802], [-6.852, 4.83, 21.804], [-9.142, 2.632, 21.796], [-8.117, 6.152, 20.126], [-8.878, -2.197, 20.126], [-1.265, 1.318, 20.12], [-3.554, -0.876, 20.119], [-5.837, -3.074, 20.127], [-9.645, 0.877, 20.126], [-2.028, 4.394, 20.126], [-4.313, 2.201, 20.124], [-6.599, 0.004, 20.125], [-0.509, 9.666, 20.12], [-2.794, 7.47, 20.124], [-5.075, 5.274, 20.13], [-7.36, 3.077, 20.127], [-9.385, -3.956, 18.908], [-0.253, 4.833, 18.909], [-2.536, 2.638, 18.908], [-4.823, 0.443, 18.907], [-7.104, -1.756, 18.909], [-1.017, 7.908, 18.907], [-3.3, 5.712, 18.91], [-5.584, 3.518, 18.91], [-7.868, 1.32, 18.909], [-1.776, -0.44, 18.905], [-4.061, 8.79, 18.907], [-6.342, 6.593, 18.91], [-8.627, 4.394, 18.908], [0.001, -0.0, 17.691], [-0.76, 3.077, 17.692], [-3.045, 0.88, 17.69], [-5.33, -1.318, 17.692], [-7.612, -3.516, 17.693], [-1.523, 6.152, 17.692], [-3.806, 3.956, 17.693], [-6.091, 1.759, 17.692], [-8.374, -0.439, 17.693], [-2.285, 9.229, 17.691], [-4.568, 7.032, 17.693], [-6.851, 4.835, 17.694], [-9.135, 2.636, 17.692], [-8.12, 6.153, 16.021], [-8.881, -2.198, 16.021], [-1.269, 1.318, 16.021], [-3.552, -0.879, 16.021], [-5.836, -3.077, 16.021], [-9.643, 0.879, 16.021], [-2.03, 4.395, 16.021], [-4.314, 2.198, 16.021], [-6.598, 0.0, 16.021], [-0.507, 9.669, 16.021], [-2.791, 7.472, 16.021], [-5.075, 5.274, 16.021], [-7.359, 3.077, 16.021], [0.0, 0.0, 12.966], [-0.761, 3.077, 12.966], [-3.045, 0.879, 12.966], [-5.329, -1.318, 12.966], [-7.612, -3.516, 12.966], [-1.522, 6.153, 12.966], [-3.806, 3.956, 12.966], [-6.09, 1.758, 12.966], [-8.374, -0.44, 12.966], [-2.284, 9.23, 12.966], [-4.568, 7.032, 12.966], [-6.851, 4.835, 12.966], [-9.135, 2.637, 12.966], [-8.12, 6.153, 11.294], [-8.881, -2.198, 11.294], [-1.269, 1.318, 11.294], [-3.552, -0.879, 11.294], [-5.836, -3.077, 11.294], [-9.643, 0.879, 11.294], [-2.03, 4.395, 11.294], [-4.314, 2.198, 11.294], [-6.598, 0.0, 11.294], [-0.507, 9.669, 11.294], [-2.791, 7.472, 11.294], [-5.075, 5.274, 11.294], [-7.359, 3.077, 11.294], [-9.389, -3.956, 10.077], [-0.254, 4.835, 10.077], [-2.538, 2.637, 10.077], [-4.821, 0.44, 10.077], [-7.105, -1.758, 10.077], [-1.015, 7.911, 10.077], [-3.299, 5.714, 10.077], [-5.582, 3.516, 10.077], [-7.866, 1.318, 10.077], [-1.776, -0.44, 10.077], [-4.06, 8.79, 10.077], [-6.344, 6.593, 10.077], [-8.628, 4.395, 10.077], [0.0, 0.0, 8.861], [-0.761, 3.077, 8.861], [-3.045, 0.879, 8.861], [-5.329, -1.318, 8.861], [-7.612, -3.516, 8.861], [-1.522, 6.153, 8.861], [-3.806, 3.956, 8.861], [-6.09, 1.758, 8.861], [-8.374, -0.44, 8.861], [-2.284, 9.23, 8.861], [-4.568, 7.032, 8.861], [-6.851, 4.835, 8.861], [-9.135, 2.637, 8.861], [-8.12, 6.153, 7.188], [-8.881, -2.198, 7.188], [-1.269, 1.318, 7.188], [-3.552, -0.879, 7.188], [-5.836, -3.077, 7.188], [-9.643, 0.879, 7.188], [-2.03, 4.395, 7.188], [-4.314, 2.198, 7.188], [-6.598, 0.0, 7.188], [-0.507, 9.669, 7.188], [-2.791, 7.472, 7.188], [-5.075, 5.274, 7.188], [-7.359, 3.077, 7.188]]}}], "notes_on_the_results": {"notes": ["in the slab's own method the sheet's valence edge lies at −0.03 eV from the Fermi level, so with 0.1 eV of smearing holes enter that band and hold the Fermi level there; the hole barrier uses HSE06's edge with its spin–orbit shift, which lies at +0.12 eV from that one"]}, "run_times": ["starting structure from the learned potential PET-MAD, 2 runs (13 to 166 atoms): 11 to 75 s each on 16 vCPUs (AMD EPYC).", "r²SCAN+rVV10 relaxation in our DFT code (13 atoms): 48 s on 16 vCPUs (AMD EPYC).", "r²SCAN+rVV10 single point in our DFT code (13 atoms): 77 s on 16 vCPUs (Intel Xeon).", "r²SCAN+rVV10 single points on the whole and its two parts in our DFT code (13 atoms): 62 s on 16 vCPUs (Intel Xeon).", "r²SCAN+rVV10 relaxation in our DFT code (166 atoms): 1,988 s on 60 vCPUs (Intel Xeon).", "r²SCAN+rVV10 single point in our DFT code (166 atoms): 277 s on 60 vCPUs (AMD EPYC).", "r²SCAN+rVV10 single points on the whole and its two parts in our DFT code (166 atoms): 301 s on 60 vCPUs (Intel Xeon)."]}